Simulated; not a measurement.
{"film": "organosilicate glass (SiCOH) with one methyl group to three Si", "guest": "Co", "charge": "+1", "method": "Plane-wave PAW DFT in our DFT code, at Γ, in fixed periodic cells with one added atom of the guest. Many starts were proposed by a learned potential, and r²SCAN found every structure here, with a cutoff of 330 eV, coarse grids and a held total spin. Energies are single points at those structures, with a free spin and the program's search for lower electronic states, in r²SCAN, r²SCAN+rVV10 and PBEsol at 570 eV, and in HSE06 and DD-PBE0 at 510 eV. (The cutoffs are smooth, and the program's warnings quote their upper ends, 10% higher.) Another method may prefer another site, spin or path than r²SCAN's. DD-PBE0 is PBE0 with 1/ε∞ of exact exchange, here 0.48. A full shell with a wide gap was tested for a magnetic state only in r²SCAN. There is no spin–orbit coupling, and no thermal or zero-point term. A cell's highest filled and lowest empty Kohn–Sham levels are given where they lie at the guest, shifted for its images, which can put them outside the gap.", "cells": "The film is modelled by 5 periodic cells, with no surface, which were chosen from 12 for a low energy and a wide gap. Each was built from chosen groups, with no dangling bond, by Wooten, Winer and Weaire's bond switching on our own rough springs, at a chosen 1.72 g/cm³, so its chemistry is assumed, and a deposited film has more defects. The learned potential PET-MAD-S 1.6 then relaxed each, with or without a brief anneal, and kept whichever of 60 or more local disturbances lowered it, and r²SCAN+rVV10 relaxed it to zero stress. This record uses 3 of them.", "check_against_measurements": "This film and charge haven't been checked. In the method's main check, which it missed, singly charged ions' barriers in SiO₂ and As₂Se₃ were about a quarter too low. Six looser comparisons were from 56% too low to 31% too high, and four disputed or doubtful measurements were missed by factors of 2 to 9.", "known_errors": "Cells' barriers scatter by a median 21% of their mean. A missed chain leaves a barrier too high, and a missed site too low. Searched twice as hard from another seed, 11 barriers under 2.8 eV moved by a mean of 7% (37% at worst). Higher ones are usually too high: 11 moved by a mean of 12% (39% at worst), mostly downwards. The RPA, at r²SCAN's structures, differed from 113 full shells' barriers by a mean of 4%, and VASP's r²SCAN from 14 barriers by 1%. In cells four times as large, 9 barriers at charge +1 moved by a mean of 1.4%, and 3 other saddles weren't found again. Real films have rarer and deeper traps, and other defects, than a few small cells do.", "film_alone": {"atoms_in_a_cell": {"Si": 30, "C": 10, "O": 55, "H": 30}, "density_g_per_cm3": 1.79, "r²SCAN_permittivity_at_Γ_as_a_median_of_three_cells": {"static": 3.27, "optical": 2.07}, "gap_at_Γ_eV": {"r²SCAN": 6.36, "r²SCAN+rVV10": 6.22, "PBEsol": 5.68, "HSE06": 7.25, "DD-PBE0": 10.12}}, "definitions": "A cell's barrier is the highest top on the lowest chain of hops found that takes the guest from its lowest site to a site at least 10 Å away, and counts from the lowest site. The search, in r²SCAN, pulled the guest from the low sites in many directions, ran elastic bands between some of them, converged the saddles that mattered, and relaxed to both sides of each. The other methods were run only at the first site and r²SCAN's one or two highest tops, so they can miss their own highest. It's that atom's own barrier, with no field and no other defect. The charge is the whole cell's, and the barrier has no correction for its images. The film's strain energy is that of its atoms as they stand, with the guest taken away, over the untouched film. Its lasting change compares the last site with the first, each emptied and relaxed. Two of the film's atoms count as bonded up to 0.33 Å over their covalent radii's sum, unless both are Si, Ge, B or P and they share two or more N, O or C neighbours. A bond is listed as broken or made only if their distance also changes by over 0.5 Å, and a metal's contacts with metals, Si or Ge aren't listed.", "this_charge's_mean_energy_over_the_stablest_at_mid-gap_eV": {"r²SCAN": 0.0, "HSE06": 0.0}, "mean_barrier_eV": {"r²SCAN": 0.72, "r²SCAN+rVV10": 0.75, "PBEsol": 0.75, "HSE06": 0.64, "DD-PBE0": 0.7}, "methods_spread_percent_of_r²SCAN's": 15, "methods_agree_on_the_cells'_order": true, "rates": {"about": "log₁₀ of the rate a second of such a move, from each method's mean barrier, with an assumed prefactor of 10¹³ a second, no field, and the film and the charge unchanged. An error of 0.2 eV is 1.5 powers of ten at 400 °C.", "100 °C": {"r²SCAN": 3.3, "r²SCAN+rVV10": 2.9, "PBEsol": 2.9, "HSE06": 4.4, "DD-PBE0": 3.5, "r²SCAN's_slowest_and_fastest_cells": [0.4, 6.9]}, "400 °C": {"r²SCAN": 7.6, "r²SCAN+rVV10": 7.4, "PBEsol": 7.4, "HSE06": 8.2, "DD-PBE0": 7.8, "r²SCAN's_slowest_and_fastest_cells": [6.0, 9.6]}}, "by_cell": {"cell 1": {"search": "188 pulls and 10 bands met 83 sites and 23 converged saddles, in 7,026 force calls, of which the last 4,031 gained little or nothing.", "barrier_eV": {"r²SCAN": 0.76, "r²SCAN+rVV10": 0.83, "PBEsol": 0.89, "HSE06": 0.59, "DD-PBE0": 0.67}, "r²SCAN": {"lowest_site": {"film's_bonds_changed": "none", "neighbours_Å": "H 1.81, O 2.15, O 2.16, O 2.23, O 2.32", "guest's_Bader_charge_e": 0.82, "cell's_moment_μB": 2.0, "guest's_Hirshfeld_moment_μB": 1.89, "highest_filled_level": {"over_the_film's_valence_edge_eV": 2.39, "share_on_the_guest": 0.89}, "lowest_empty_level": {"over_the_film's_valence_edge_eV": 5.08, "share_on_the_guest": 0.5}, "film's_strain_energy_eV": 0.57, "atoms_within_3.6_Å_of_the_guest_xyz": "H -0.53 -1.55 0.78; O 0.11 -0.15 -2.14; O 1.83 0.42 1.07; O -1.28 1.27 1.32; O -0.77 1.90 -1.08; C 0.39 -2.07 1.16; Si 2.03 -1.22 1.21; Si -1.67 2.37 0.17; Si -0.45 1.35 -2.58; H 0.47 -2.97 0.55; H 0.12 -2.37 2.17; Si 0.17 -1.68 -2.80; O -2.51 -2.10 -0.11; Si -0.76 1.38 2.89; Si 2.01 1.88 1.86; O 2.92 -1.82 0.00; O -0.61 -0.15 3.41; O 1.34 -2.49 -2.03; H 1.36 3.21 -0.11; O 0.70 2.05 2.84"}, "highest_top": {"distance_from_the_lowest_site_Å": 7.4, "film's_bonds_changed_since_then": "none", "neighbours_Å": "O 2.03, H 2.10, H 2.12", "guest's_Bader_charge_e": 0.78, "cell's_moment_μB": 2.0, "guest's_Hirshfeld_moment_μB": 1.94, "highest_filled_level": {"over_the_film's_valence_edge_eV": 1.47, "share_on_the_guest": 0.9}, "lowest_empty_level": {"over_the_film's_valence_edge_eV": 4.08, "share_on_the_guest": 0.76}, "film's_strain_energy_eV": 0.53, "atoms_within_3.6_Å_of_the_guest_xyz": "O 1.69 0.42 -1.04; H -1.64 0.75 1.08; H -2.06 -0.32 -0.37; H -0.34 -1.15 2.09; C -2.37 0.52 0.28; H 0.64 -2.27 1.07; H -1.15 -2.19 0.85; C -0.33 -2.11 1.56; O 0.63 2.81 -0.32; H -2.51 1.42 -0.32; Si 1.61 2.09 -1.41; H -0.85 -2.74 -1.97; Si 3.05 -0.45 -1.67"}, "hops": [{"top_eV": 0.64, "neighbours_at_the_top_Å": "H 1.71, O 2.08, O 2.11", "next_site_eV": 0.51, "neighbours_there_Å": "H 1.73, O 2.06, O 2.13, O 2.30", "guest_moves_Å": 2.5, "film's_largest_move_Å": 0.9, "lesser_sites_passed": 1}, {"top_eV": 0.62, "top_is": "the highest point of a pull or a band, as no saddle converged", "neighbours_at_the_top_Å": "H 1.75, O 2.08, O 2.28, O 2.37", "next_site_eV": 0.47, "neighbours_there_Å": "H 1.81, H 1.85, O 2.11, O 2.18, O 2.25", "guest_moves_Å": 0.2, "film's_largest_move_Å": 0.5}, {"top_eV": 0.55, "neighbours_at_the_top_Å": "H 1.80, H 2.08, H 2.09, H 2.09, O 2.18, O 2.26", "next_site_eV": 0.47, "neighbours_there_Å": "H 1.72, H 1.95, O 2.06, O 2.18", "guest_moves_Å": 1.8, "film's_largest_move_Å": 0.9, "lesser_sites_passed": 2}, {"top_eV": 0.6, "top_is": "the highest point of a pull or a band, as no saddle converged", "neighbours_at_the_top_Å": "H 1.81, H 1.89, O 1.98", "next_site_eV": 0.42, "neighbours_there_Å": "H 1.82, H 1.86, O 2.12, O 2.13", "guest_moves_Å": 1.2, "film's_largest_move_Å": 0.6}, {"top_eV": 0.76, "neighbours_at_the_top_Å": "O 2.03, H 2.10, H 2.12", "next_site_eV": 0.36, "neighbours_there_Å": "H 1.96, O 1.96, H 2.04, C 2.07", "guest_moves_Å": 3.8, "film's_largest_move_Å": 0.8, "lesser_sites_passed": 2}, {"top_eV": 0.48, "top_is": "a site with next to no barrier beside it", "neighbours_at_the_top_Å": "H 1.85, H 2.10, O 2.14, O 2.35", "next_site_eV": 0.28, "neighbours_there_Å": "H 1.87, H 2.07, O 2.22, O 2.23, O 2.32", "guest_moves_Å": 2.1, "film's_largest_move_Å": 0.8, "lesser_sites_passed": 1}], "film's_bonds_changed_at_the_end": "none", "lasting_change_in_the_film_eV": 0.0}}, "cell 2": {"search": "262 pulls and 6 bands met 115 sites and 27 converged saddles, in 10,313 force calls, of which the last 3,719 gained little or nothing.", "barrier_eV": {"r²SCAN": 0.94, "r²SCAN+rVV10": 0.97, "PBEsol": 0.95, "HSE06": 0.87, "DD-PBE0": 0.91}, "r²SCAN": {"lowest_site": {"film's_bonds_changed": "none", "neighbours_Å": "O 2.17, O 2.20, O 2.21, O 2.24, O 2.45", "guest's_Bader_charge_e": 0.82, "cell's_moment_μB": 2.0, "guest's_Hirshfeld_moment_μB": 1.91, "highest_filled_level": {"over_the_film's_valence_edge_eV": 2.89, "share_on_the_guest": 0.91}, "film's_strain_energy_eV": 0.68, "atoms_within_3.6_Å_of_the_guest_xyz": "O -1.71 -1.12 0.72; O 1.58 0.52 -1.45; O 1.11 -1.79 -0.68; O 0.26 0.98 2.00; O -1.45 -0.79 -1.81; Si 2.39 -0.90 -1.22; Si -2.60 -1.06 -0.68; O -1.34 2.66 0.84; Si -1.17 -2.19 1.88; Si -0.12 2.59 1.87; Si 1.16 1.46 -2.74; O -0.47 -1.31 3.06; O -0.02 -3.14 1.23; Si 0.27 0.07 3.39; Si 0.78 -3.31 -0.17; O -0.17 0.83 -3.41; Si -1.03 -0.54 -3.37"}, "highest_top": {"distance_from_the_lowest_site_Å": 6.1, "film's_bonds_changed_since_then": "none", "neighbours_Å": "O 2.08, O 2.09", "guest's_Bader_charge_e": 0.8, "cell's_moment_μB": 2.0, "guest's_Hirshfeld_moment_μB": 1.94, "highest_filled_level": {"over_the_film's_valence_edge_eV": 1.81, "share_on_the_guest": 0.92}, "lowest_empty_level": {"over_the_film's_valence_edge_eV": 3.9, "share_on_the_guest": 0.45}, "film's_strain_energy_eV": 0.58, "atoms_within_3.6_Å_of_the_guest_xyz": "O -1.09 1.62 -0.73; O 0.53 0.21 2.01; H -1.30 -0.67 -1.77; H -2.52 -0.59 -0.42; C -2.22 -1.10 -1.34; Si 1.05 1.80 1.92; O 2.03 1.87 0.64; Si -1.60 2.30 0.67; O 2.43 -0.11 -1.80; O 0.47 1.37 -2.69; O -0.32 2.64 1.61; O -2.58 1.21 1.33; H -2.03 -2.16 -1.13; Si -0.83 2.19 -2.27; Si -0.22 -0.70 3.23; H 0.38 -2.77 2.02; H -0.94 -3.42 0.25; Si 2.08 1.24 -2.63"}, "hops": [{"top_eV": 0.54, "top_is": "the highest point of a pull or a band, as no saddle converged", "neighbours_at_the_top_Å": "O 2.04, O 2.16, O 2.40", "next_site_eV": 0.29, "neighbours_there_Å": "O 1.98, O 1.99, O 2.33, O 2.35", "guest_moves_Å": 1.6, "film's_largest_move_Å": 1.5, "lesser_sites_passed": 1}, {"top_eV": 0.94, "neighbours_at_the_top_Å": "O 2.08, O 2.09", "next_site_eV": 0.76, "neighbours_there_Å": "H 1.86, O 2.16, O 2.17, O 2.31", "guest_moves_Å": 5.7, "film's_largest_move_Å": 0.6, "lesser_sites_passed": 3}, {"top_eV": 0.92, "neighbours_at_the_top_Å": "H 1.97, O 2.12, H 2.16, O 2.23", "next_site_eV": 0.69, "neighbours_there_Å": "H 1.82, H 1.99, O 2.14, O 2.19, O 2.22", "guest_moves_Å": 3.8, "film's_largest_move_Å": 0.9, "lesser_sites_passed": 4}], "film's_bonds_changed_at_the_end": "none", "lasting_change_in_the_film_eV": 0.0}}, "cell 3": {"search": "214 pulls and 12 bands met 70 sites and 18 converged saddles, in 6,118 force calls, of which the last 3,847 gained little or nothing.", "barrier_eV": {"r²SCAN": 0.45, "r²SCAN+rVV10": 0.45, "PBEsol": 0.41, "HSE06": 0.47, "DD-PBE0": 0.53}, "r²SCAN": {"lowest_site": {"film's_bonds_changed": "none", "neighbours_Å": "O 2.17, O 2.20, O 2.20, O 2.20, O 2.34", "guest's_Bader_charge_e": 0.81, "cell's_moment_μB": 2.0, "guest's_Hirshfeld_moment_μB": 1.9, "highest_filled_level": {"over_the_film's_valence_edge_eV": 2.82, "share_on_the_guest": 0.91}, "film's_strain_energy_eV": 0.48, "atoms_within_3.6_Å_of_the_guest_xyz": "O 0.85 1.99 0.09; O 0.18 -1.27 1.79; O 1.42 -0.78 -1.49; O -1.58 1.15 -1.02; O -0.73 1.13 1.91; Si -0.95 -0.36 2.59; Si 0.42 2.27 1.64; Si -0.97 1.37 -2.55; Si 2.85 -0.01 -1.12; O -0.46 -0.05 -3.16; O 3.16 -0.16 0.45; Si 1.47 2.53 -1.32; Si 0.84 -1.00 -3.04; O -2.40 -0.89 2.11; O 0.31 2.36 -2.43; Si -2.85 1.97 -0.27; O 2.71 1.53 -1.59; Si 1.09 -2.63 2.12"}, "highest_top": {"distance_from_the_lowest_site_Å": 6.5, "film's_bonds_changed_since_then": "none", "neighbours_Å": "H 1.80, H 1.89, O 2.03, H 2.05", "guest's_Bader_charge_e": 0.79, "cell's_moment_μB": 2.0, "guest's_Hirshfeld_moment_μB": 1.89, "highest_filled_level": {"over_the_film's_valence_edge_eV": 1.47, "share_on_the_guest": 0.89}, "lowest_empty_level": {"over_the_film's_valence_edge_eV": 4.04, "share_on_the_guest": 0.74}, "film's_strain_energy_eV": 0.62, "atoms_within_3.6_Å_of_the_guest_xyz": "H -1.09 1.13 0.88; H -0.13 1.76 -0.67; O 1.59 -1.19 -0.42; H -1.16 -0.31 -1.66; C -0.98 1.89 0.04; H -1.91 1.90 -0.53; C -2.14 -0.83 -1.68; O 2.40 0.16 1.61; O -1.60 -2.37 0.77; Si 1.78 -1.27 -2.09; O 1.58 0.27 -2.57; Si 2.62 -1.31 0.91; Si -2.76 -1.62 -0.12; O 0.50 -2.12 -2.60; O 0.47 -0.26 3.36; O -3.34 -0.42 0.78; H -2.87 -0.07 -1.98; H -2.05 -1.54 -2.50"}, "hops": [{"top_eV": 0.4, "neighbours_at_the_top_Å": "H 1.75, O 1.98, O 2.17, Si 2.46", "next_site_eV": 0.16, "neighbours_there_Å": "H 1.76, O 2.10, O 2.18, O 2.21", "guest_moves_Å": 3.6, "film's_largest_move_Å": 0.5, "lesser_sites_passed": 2}, {"top_eV": 0.39, "neighbours_at_the_top_Å": "H 1.74, O 2.05, O 2.10, O 2.52", "next_site_eV": 0.22, "neighbours_there_Å": "H 1.92, O 2.08, O 2.17, O 2.24", "guest_moves_Å": 1.4, "film's_largest_move_Å": 0.7}, {"top_eV": 0.28, "neighbours_at_the_top_Å": "H 1.84, O 2.04, O 2.07", "next_site_eV": 0.15, "neighbours_there_Å": "H 1.87, O 2.11, O 2.13, O 2.25", "guest_moves_Å": 1.2, "film's_largest_move_Å": 0.5, "lesser_sites_passed": 1}, {"top_eV": 0.45, "neighbours_at_the_top_Å": "H 1.80, H 1.89, O 2.03, H 2.05", "next_site_eV": 0.07, "neighbours_there_Å": "O 2.00, O 2.12, O 2.21, O 2.43", "guest_moves_Å": 4.0, "film's_largest_move_Å": 2.0, "lesser_sites_passed": 5}, {"top_eV": 0.43, "neighbours_at_the_top_Å": "H 1.72, O 2.13, O 2.15", "next_site_eV": 0.41, "neighbours_there_Å": "H 1.78, H 1.86, O 2.01, O 2.29", "guest_moves_Å": 2.9, "film's_largest_move_Å": 0.7, "lesser_sites_passed": 3}], "film's_bonds_changed_at_the_end": "none", "lasting_change_in_the_film_eV": 0.0}}}, "run_times": ["further relaxations at one charge, in r²SCAN at the searches' cutoff, in our DFT code, 3 runs (126 atoms): 1,999 to 3,671 s each on 16 vCPUs (AMD EPYC, Intel Xeon).", "a stretch of the search for hops, in r²SCAN at the searches' cutoff, in our DFT code, 5 runs (126 atoms): 7,536 to 10,519 s each on 16 vCPUs (AMD EPYC, Intel Xeon).", "a stretch of the search for hops, in r²SCAN at the searches' cutoff, in our DFT code, 3 runs (126 atoms): 1,037 to 3,513 s each on one H100.", "bands that could complete a lower chain, in r²SCAN at the searches' cutoff, in our DFT code (126 atoms): 136 s on one H100.", "single points in r²SCAN, with the search for lower states, in our DFT code, 8 runs (125 to 126 atoms): 151 to 1,628 s each on 8 vCPUs (AMD EPYC, AMD EPYC 9755, Intel Xeon).", "single points in r²SCAN, then r²SCAN+rVV10, then PBEsol, with the search for lower states, in our DFT code, 9 runs (126 atoms): 159 to 1,476 s each on 8 vCPUs (AMD EPYC, AMD EPYC 9755, Intel Xeon).", "single points in HSE06, then DD-PBE0, with the search for lower states, in our DFT code, 9 runs (126 atoms): 45 to 89 s each on one H100.", "relaxations of the film with the guest taken out, in r²SCAN at the searches' cutoff, in our DFT code, 3 runs (125 atoms): 290 to 386 s each on 4 vCPUs (Intel Xeon)."]}